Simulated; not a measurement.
{"formula": "Ba3As2P4O16", "space_group": "C2/c", "property": "point defect", "of": {"defect": "Mn on As's site"}, "method": {"name": "r²SCAN supercell at one k-point, searched from several starting structures in PBEsol, corrected for its size, and set against HSE06's band edges", "program": "VASP 6.6.1, with our DFT code for the band edges and the permittivity, and pydefect 0.10.1 for the correction", "known_error": "Twenty-nine levels of Ti to Cu, nearly all in tetrahedral semiconductors, were 0.2 eV from measured ones on average, but both in gaps of over 3.5 eV were 0.8 too high; formation energies were 0.5 eV off for Schottky and Frenkel pairs, nearly all in halides, and a like calculation of neutral oxygen vacancies was 0.8 eV off."}, "notes": ["Charges from +4 to −4 were calculated, in a supercell of 100 atoms whose images lie 11.2 Å apart. There, at one mean-value k-point, away from Γ, VASP relaxed 57 defect structures with PBEsol, and then, with r²SCAN, the best at each charge that the defect held. A relaxation stops, often at its first step in the second functional, once it is predicted to gain under 4 meV more in the first or 8 meV in the second, and that gain is counted. One that runs out of steps may have up to 50 meV left. The size correction (after Kumagai and Oba) uses a static permittivity of 7.0 to 10.0 by axis.", "Only the nearest neighbours are listed, so longer bonds may be left out.", "The remaining notes are on the crystal's structure and ground state.", "The gap in r²SCAN is typically 20 to 30% too narrow, by our tests."], "caution": "Some of these results are doubtful; see the notes after them.", "values": {"stable_charges": null, "transition_levels": null, "formation_energy_with_fermi_level_at_valence_band_top_eV": null, "formation_energy_with_fermi_level_in_mid_gap_eV": null}, "structure": {"cell": {"a": 20.761, "b": 8.51, "c": 8.934, "beta": 107.73}, "sites": [["Ba", "4e", 0, 0.0321, 0.25], ["Ba", "8f", 0.2125, 0.0695, 0.7742], ["As", "8f", 0.0946, 0.4818, 0.6779], ["P", "8f", 0.1185, 0.2011, 0.0099], ["P", "8f", 0.1413, 0.3057, 0.4436], ["O", "8f", 0.0657, 0.2972, 0.3834], ["O", "8f", 0.0838, 0.07, 0.072], ["O", "8f", 0.0844, 0.3641, 0.0389], ["O", "8f", 0.1027, 0.1924, 0.8319], ["O", "8f", 0.163, 0.381, 0.6169], ["O", "8f", 0.1647, 0.4337, 0.339], ["O", "8f", 0.1823, 0.1588, 0.4561], ["O", "8f", 0.1945, 0.2054, 0.0928]], "relaxed_in": "r²SCAN", "starting_structure": "a guess, made by putting other elements into another crystal's structure, and relaxing or resizing it with learned potentials"}, "ground_state": {"method": "r²SCAN", "program": "our DFT code", "energy_above_hull_meV_per_atom": 0, "magnetic_order": "none"}, "notes_on_the_results": {"notes": ["The band edges are HSE06's, by our DFT code, 6.2 eV apart. Aligned by the mean electrostatic potential, HSE06's valence-band top lies 0.79 eV below r²SCAN's, and its conduction-band bottom 0.40 eV above r²SCAN's, whose gap is 4.98 eV with the supercell's settings. Unless it is said below, a deep level stays put while those edges move, so its depth changes by that edge's shift.", "The defect's levels aren't settled, since at a charge of +4, +3 and −3 a run didn't finish or didn't settle.", "The study goes on without counting those runs of the defect, so none of the numbers below is settled. That leaves no calculated state at a charge of +4 and +3, though one there may be stable. It may lie far lower, so any formation energy below may be far too high, and any charge beyond those that were calculated is a guess. As the Fermi level rises through the gap, the defect's charge goes from +1 to 0, then −1, then −3, then −4. (+1/0) lies 1.19 eV above the valence-band top and 4.98 eV below the conduction-band bottom. (0/−1) lies 2.86 eV above the valence-band top and 3.31 eV below the conduction-band bottom. (−1/−3) lies 4.76 eV above the valence-band top and 1.41 eV below the conduction-band bottom. It takes more than one electron at once, but there the charge −2 lies 0.05 eV higher, so near that a negative U isn't shown. (−3/−4) lies 5.30 eV above the valence-band top and 0.87 eV below the conduction-band bottom.", "At a charge of +1, with three unpaired electrons and 95% of the atoms' spin on one Mn, it has 5 O at 1.80 to 1.99 Å, where As had 3 O at 1.77 to 1.88 Å, and lies 0.4 Å off the site, and 2 O atoms have moved 0.7 to 0.9 Å towards the defect's site. At a charge of 0, with four unpaired electrons and 96% of the atoms' spin on one Mn, it has 5 O at 1.86 to 2.17 Å, where As had 3 O at 1.77 to 1.88 Å, and lies 0.3 Å off the site, and 3 O atoms have moved 0.7 to 0.8 Å off their sites. At a charge of −1, with five unpaired electrons and 96% of the atoms' spin on one Mn, it has 5 O at 2.02 to 2.42 Å, where As had 3 O at 1.77 to 1.88 Å, and lies 0.3 Å off the site. At a charge of −3, with three unpaired electrons and 77% of the atoms' spin on one Mn, it has 4 O at 2.01 to 2.16 Å, where As had 3 O at 1.77 to 1.88 Å, and lies 0.3 Å off the site. At a charge of −4, with four unpaired electrons and 70% of the atoms' spin on one Mn, it has 4 O at 2.00 to 2.14 Å, where As had 3 O at 1.77 to 1.88 Å.", "Formation energy, not settled: 0.51 eV with the Fermi level in mid-gap (−0.45 eV at the valence-band top and −6.26 eV at the conduction-band bottom), under the conditions of growth that favour the defect most, with chemical potentials, counted from the elements at 0 K, of −3.41 eV for Mn and −0.88 eV for As, in equilibrium with solid As₂O₃ from the Materials Project, solid Ba₂P₂O₇ from the Materials Project, solid BaMnP₂O₇ from the Materials Project and solid BaMn(PO₄)₂ from OQMD. Where the energy is below zero, the defect would form until it had moved the Fermi level.", "At a charge of 0 the defect can capture an electron from the conduction-band bottom, which frees 3.31 eV. Its luminescence isn't settled, since its levels aren't, so these numbers are only for information. The atoms then move, by 4.2 amu^½ Å in mass-weighted distance, and give 1.78 eV to phonons, so the emission peaks at 1.53 eV. Of that relaxation, 0.39 eV is the correction for the cell's size, mostly for the ions' polarisation beyond it. The motion and its forces are only those within the cell. By the forces that set off that motion, the phonons' mean energy is 76 meV, and so the Huang–Rhys factor is 23. That makes the band 0.87 eV wide at half its height in the cold, and 0.91 eV at 300 K. The two states' parabolas cross 0.33 eV up, which is the classical barrier to capture without light. Any error in HSE06's gap passes into these energies.", "At a charge of +4, +3, 0, −1, −2, −3 and −4 at least one starting structure didn't settle, or rearranged the whole cell, and is left out. Where Mn has a partly filled d or f shell, its levels are less sure, since r²SCAN misplaces such a shell. The spin isn't settled, since with five unpaired electrons the charge of −3 lies only about 0.01 eV higher than with three."]}, "run_times": {"this_property": ["Our DFT code, r²SCAN single point (50 atoms, 15 k-points): 16 s on 16 vCPUs (Intel Xeon).", "Our DFT code, HSE06 single point with band energies (50 atoms, 9 k-points, bands at 3 k-points): 8.6 min on 16 vCPUs (Intel Xeon).", "Our DFT code, r²SCAN single point with band energies (50 atoms, 36 k-points, bands at 4 k-points): 11 s on 16 vCPUs (AMD EPYC).", "Our DFT code, r²SCAN DFPT Γ-point phonons, permittivity and Born charges with their ground state (50 atoms, 15 k-points, further k-points of its own for the field's response): 4.7 min on 16 vCPUs (Intel Xeon).", "pydefect, finite-size charge corrections, 49 runs: 2 to 4 s each on 4 vCPUs, summing to 2.0 min.", "Its runs, timed or not, include those on the perfect crystal, and any on an element, but not those behind its hull of competing phases."]}}